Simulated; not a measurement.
{"series": "the step H in the O vacancy → the vacancy + H on a nearby anion, in a cell of charge +1, at the O vacancy of amorphous HfO₂ in a stack of amorphous HfO₂ on amorphous InGa₃Zn₂O₈, by its depth at interface 1, amorphous InGa₃Zn₂O₈ under amorphous HfO₂", "what_changes": "its depth, and with it the local bonds and strain, which differ from site to site", "about": "These values are gathered from the members' own records, and the series may have further members that aren't given here. A pair of members is compared in the methods that have both. The methods disagree on it if two put it in opposite orders, each by more than any stated margin, and it's otherwise too close to tell if one is within that margin. Signs are counted likewise. A percentage is null where the mean size is within the margin. Agreement between methods doesn't show that they're right.", "quantities": [{"quantity": "the barrier from the start, in eV", "methods_and_checks": ["Plane-wave PAW DFT, with waves that fade out about a cutoff of 510 eV and end at 561, the one k-point (¼, ¼, ¼) and 0.01 eV of Gaussian smearing. A learned potential proposed each route, and r²SCAN and HSE06 each relaxed its ends and its elastic band, unless a member's note says otherwise. The other hybrids are single points on HSE06's path, and the other functionals on r²SCAN's. Each member has its own lowest route, so the partner atoms can differ, as well as what the series changes. A route has a start and an end. Each is this route's own local minimum, with the reactants or the products side by side, and their lowest form can lie well under it. Against 10 measured activation energies of H₂'s reaction with dangling bonds and of the H's loss, with zero-point terms, HSE06 was 0.35 eV off on average (16% of their size). That missed our marks, but beat predicting no change between like cases. The others' mean misses were: HISS 0.36 eV (17%), r²SCAN 0.39 eV (18%). At the Si and Ge of a channel, its barriers counted from H₂ in the gas were on average 0.33 eV too low (21%), and its energies to free an H atom 0.48 eV too high (18%). Some of the measured barriers count from H₂ dissolved in the oxide, which could move that first error by 0.1 eV (6%) either way. Those are all in Si, SiGe, SiC or SiO₂, and no other material's, passivant's or step's energy was checked."], "members": [{"member": "at a depth of 0.2 Å (O113, which was bonded to two Hf and one In)", "HSE06": 1.03, "HISS": 1.19, "r²SCAN": 1.12}, {"member": "at a depth of 1.0 Å (O210, which was bonded to three Hf)", "note": "In r²SCAN another route's end, with the products placed otherwise, lies 0.14 eV under this one's, so the barrier from there is that much higher. The two paths differ in whether O136–Hf147 changes, so some of the functionals' spread may come from that.", "HSE06": 2.48, "HISS": 2.69, "r²SCAN": 2.5}, {"member": "at a depth of 2.0 Å (O193, which was bonded to three Hf and one Zn)", "note": "In HSE06 and r²SCAN an atom over 5 Å away moves by over 0.4 Å between the ends, so the energies may include a change in the stack itself. In r²SCAN another route's end, with the products placed otherwise, lies 1.22 eV under this one's, so the barrier from there is that much higher. The two paths differ in whether O67–Hf145 changes, so some of the functionals' spread may come from that.", "HSE06": 1.57, "HISS": 1.72, "r²SCAN": 1.6}, {"member": "at a depth of 5.8 Å (O221, which was bonded to three Hf)", "note": "In HSE06 and r²SCAN an atom over 5 Å away moves by over 0.4 Å between the ends, so the energies may include a change in the stack itself.", "HSE06": 2.62, "HISS": 2.83, "r²SCAN": 2.57}], "agreement": {"margin": 0.05, "all methods": {"on_each_member's_sign": {"agree": 4, "disagree": 0}, "on_each_pair's_order": {"agree": 6, "disagree": 0}}, "HISS against HSE06": {"on_each_member's_sign": {"agree": 4, "disagree": 0}, "on_each_pair's_order": {"agree": 6, "disagree": 0}, "mean_difference": 0.182, "mean_absolute_difference_as_percent_of_the_mean_size": 9.5, "mean_absolute_difference_in_changes_between_members_as_percent_of_their_mean_size": 4.0}, "r²SCAN against HSE06": {"on_each_member's_sign": {"agree": 4, "disagree": 0}, "on_each_pair's_order": {"agree": 6, "disagree": 0}, "mean_difference": 0.0225, "mean_absolute_difference_as_percent_of_the_mean_size": 2.5, "mean_absolute_difference_in_changes_between_members_as_percent_of_their_mean_size": 7.6}}}, {"quantity": "the reverse barrier, in eV", "methods_and_checks": ["Plane-wave PAW DFT, with waves that fade out about a cutoff of 510 eV and end at 561, the one k-point (¼, ¼, ¼) and 0.01 eV of Gaussian smearing. A learned potential proposed each route, and r²SCAN and HSE06 each relaxed its ends and its elastic band, unless a member's note says otherwise. The other hybrids are single points on HSE06's path, and the other functionals on r²SCAN's. Each member has its own lowest route, so the partner atoms can differ, as well as what the series changes. A route has a start and an end. Each is this route's own local minimum, with the reactants or the products side by side, and their lowest form can lie well under it. Against 10 measured activation energies of H₂'s reaction with dangling bonds and of the H's loss, with zero-point terms, HSE06 was 0.35 eV off on average (16% of their size). That missed our marks, but beat predicting no change between like cases. The others' mean misses were: HISS 0.36 eV (17%), r²SCAN 0.39 eV (18%). At the Si and Ge of a channel, its barriers counted from H₂ in the gas were on average 0.33 eV too low (21%), and its energies to free an H atom 0.48 eV too high (18%). Some of the measured barriers count from H₂ dissolved in the oxide, which could move that first error by 0.1 eV (6%) either way. Those are all in Si, SiGe, SiC or SiO₂, and no other material's, passivant's or step's energy was checked."], "members": [{"member": "at a depth of 0.2 Å (O113, which was bonded to two Hf and one In)", "HSE06": 0.67, "HISS": 0.7, "r²SCAN": 0.56}, {"member": "at a depth of 1.0 Å (O210, which was bonded to three Hf)", "note": "In r²SCAN another route's end, with the products placed otherwise, lies 0.14 eV under this one's, so the barrier from there is that much higher. The two paths differ in whether O136–Hf147 changes, so some of the functionals' spread may come from that.", "HSE06": 0.63, "HISS": 0.75, "r²SCAN": 0.53}, {"member": "at a depth of 2.0 Å (O193, which was bonded to three Hf and one Zn)", "note": "In HSE06 and r²SCAN an atom over 5 Å away moves by over 0.4 Å between the ends, so the energies may include a change in the stack itself. In r²SCAN another route's end, with the products placed otherwise, lies 1.22 eV under this one's, so the barrier from there is that much higher. The two paths differ in whether O67–Hf145 changes, so some of the functionals' spread may come from that.", "HSE06": 0.27, "HISS": 0.31, "r²SCAN": 0.19}], "agreement": {"margin": 0.05, "all methods": {"on_each_member's_sign": {"agree": 3, "disagree": 0}, "on_each_pair's_order": {"agree": 2, "disagree": 0, "too_close_to_tell": 1}}, "HISS against HSE06": {"on_each_member's_sign": {"agree": 3, "disagree": 0}, "on_each_pair's_order": {"agree": 2, "disagree": 0, "too_close_to_tell": 1}, "mean_difference": 0.0633, "mean_absolute_difference_as_percent_of_the_mean_size": 12.1, "mean_absolute_difference_in_changes_between_members_as_percent_of_their_mean_size": 22.5}, "r²SCAN against HSE06": {"on_each_member's_sign": {"agree": 3, "disagree": 0}, "on_each_pair's_order": {"agree": 2, "disagree": 0, "too_close_to_tell": 1}, "mean_difference": -0.0967, "mean_absolute_difference_as_percent_of_the_mean_size": 18.5, "mean_absolute_difference_in_changes_between_members_as_percent_of_their_mean_size": 7.5}}}, {"quantity": "the reaction energy, in eV", "methods_and_checks": ["Plane-wave PAW DFT, with waves that fade out about a cutoff of 510 eV and end at 561, the one k-point (¼, ¼, ¼) and 0.01 eV of Gaussian smearing. A learned potential proposed each route, and r²SCAN and HSE06 each relaxed its ends and its elastic band, unless a member's note says otherwise. The other hybrids are single points on HSE06's path, and the other functionals on r²SCAN's. Each member has its own lowest route, so the partner atoms can differ, as well as what the series changes. A route has a start and an end. Each is this route's own local minimum, with the reactants or the products side by side, and their lowest form can lie well under it. Against 10 measured activation energies of H₂'s reaction with dangling bonds and of the H's loss, with zero-point terms, HSE06 was 0.35 eV off on average (16% of their size). That missed our marks, but beat predicting no change between like cases. The others' mean misses were: HISS 0.36 eV (17%), r²SCAN 0.39 eV (18%). At the Si and Ge of a channel, its barriers counted from H₂ in the gas were on average 0.33 eV too low (21%), and its energies to free an H atom 0.48 eV too high (18%). Some of the measured barriers count from H₂ dissolved in the oxide, which could move that first error by 0.1 eV (6%) either way. Those are all in Si, SiGe, SiC or SiO₂, and no other material's, passivant's or step's energy was checked."], "members": [{"member": "at a depth of 0.2 Å (O113, which was bonded to two Hf and one In)", "HSE06": 0.37, "HISS": 0.49, "r²SCAN": 0.56}, {"member": "at a depth of 1.0 Å (O210, which was bonded to three Hf)", "note": "In r²SCAN another route's end, with the products placed otherwise, lies 0.14 eV under this one's, so the barrier from there is that much higher. The two paths differ in whether O136–Hf147 changes, so some of the functionals' spread may come from that.", "HSE06": 1.85, "HISS": 1.94, "r²SCAN": 1.97}, {"member": "at a depth of 2.0 Å (O193, which was bonded to three Hf and one Zn)", "note": "In HSE06 and r²SCAN an atom over 5 Å away moves by over 0.4 Å between the ends, so the energies may include a change in the stack itself. In r²SCAN another route's end, with the products placed otherwise, lies 1.22 eV under this one's, so the barrier from there is that much higher. The two paths differ in whether O67–Hf145 changes, so some of the functionals' spread may come from that.", "HSE06": 1.3, "HISS": 1.41, "r²SCAN": 1.41}], "agreement": {"margin": 0.05, "all methods": {"on_each_member's_sign": {"agree": 3, "disagree": 0}, "on_each_pair's_order": {"agree": 3, "disagree": 0}}, "HISS against HSE06": {"on_each_member's_sign": {"agree": 3, "disagree": 0}, "on_each_pair's_order": {"agree": 3, "disagree": 0}, "mean_difference": 0.107, "mean_absolute_difference_as_percent_of_the_mean_size": 9.1, "mean_absolute_difference_in_changes_between_members_as_percent_of_their_mean_size": 2.0}, "r²SCAN against HSE06": {"on_each_member's_sign": {"agree": 3, "disagree": 0}, "on_each_pair's_order": {"agree": 3, "disagree": 0}, "mean_difference": 0.14, "mean_absolute_difference_as_percent_of_the_mean_size": 11.9, "mean_absolute_difference_in_changes_between_members_as_percent_of_their_mean_size": 5.4}}}]}